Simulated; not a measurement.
{"material": "HfMo₂ on SiGe(001)", "family": "metallic compounds on silicon and germanium", "design": {"semiconductor": "SiGe", "face": "(001)", "contact": "HfMo2"}, "name": "HfMo₂ on SiGe(001)", "semiconductor": "SiGe", "semiconductor_face": "(001)", "contact": "HfMo2", "contact_structure": "relaxed from COD 1522747", "contact_space_group": "Fd-3m", "spin": "none, so any magnetic order is left out", "terminating_element": null, "segregated_element": null, "method": "Periodic cells of alternating semiconductor and contact, each with two interfaces and its own orientation of the contact, which takes the strain. The learned potential PET-MAD chose each cell's endings and arrangement. Our DFT code then relaxed all but the semiconductor's middle in r²SCAN (PAW, 480 eV). A barrier joins r²SCAN's Fermi level to the bulk's HSE06 band edges through the electrostatic potential in that middle, with spin–orbit coupling in the valence edge. It and the interface energy are means of the cell's two interfaces. The interface energy is against the bulk semiconductor and the strained contact, whose strain energy is the learned potential's, at the chemical potentials given, and against the pure element for any added atoms. A relaxation has settled once its forces are under 0.12 eV/Å and the next step promises under 0.03 eV, or once they are under 0.35 eV/Å and two steps have gained under 0.03 eV.", "check_against_measurements": {"summary": "This method failed its comparison with measurements on such contacts. Against published barriers of 12 compound contacts on Si and Ge, half of them sputtered nitrides and most with one reading, it was 0.30 eV off (root mean square). The difference between two contacts was 0.36 eV off, which is worse than the 0.26 eV of predicting none, and had the right sign in only 7 of 18 pairs that differ by 0.2 eV or more. Three of the nitrides, including the worst miss, had an amorphous layer at the interface, which the calculation lacks, but it fails without them too. SiGe and interface energies are unchecked. So these values are this method's, and aren't known to be a real contact's.", "properties": {}}, "notes": ["every interface is clean and at 0 K; the search lets the outer 3 to 4 Å of each crystal mix, which for a reactive metal can take up most or all of the contact, as that may be only 11 Å thick", "the search is short and can miss the lowest arrangement, and the barriers have no image lowering or band bending", "the k-mesh is shifted to leave out the zone's centre, so states at a band's very edge aren't sampled; a negative barrier means that the Fermi level lies in the band, and its size is rough", "VASP supplied the band edges' small steps from the k-mesh to the true extrema, and the spin–orbit shift", "SiGe is an ordered crystal, which stands for the alloy with equal parts"], "caution": "Some of these results are doubtful; see the notes after them.", "electron_barrier_eV": 0.45, "hole_barrier_eV": 0.59, "hse06_band_gap_eV": 1.03, "interface_energy_J_per_m2": 0.21, "values_are": "means over the cells", "cells_without_a_result": 0, "barrier_standard_error_eV": 0.13, "barrier_standard_error_is": "from these cells' scatter", "chemical_potentials_against_the_elements_eV": {"Si": 0.01, "Ge": 0.01, "Hf": -0.26, "Mo": -0.12}, "cells": [{"contact_face": "(100)", "contact_strains_percent": [3.9, 3.9], "area_angstrom2": 61.5, "formula": "Ge34Hf18Mo26Si36", "electron_barrier_eV": 0.29, "hole_barrier_eV": 0.75, "interface_energy_J_per_m2": 0.1, "rough_electron_barriers_at_the_semiconductors_upper_and_lower_faces_from_the_field_in_its_middle_eV": [0.39, 0.18], "depth_of_the_deepest_atom_whose_bonding_differs_from_the_bulks_angstrom": 4.3, "k_mesh": [4, 4, 1], "largest_force_eV_per_angstrom": 0.051, "relaxation_settled": true, "thickest_mixed_layer_angstrom": 2.3, "contact_atoms": 44, "contact_atoms_over_3.6_angstrom_from_the_semiconductors": 22, "structure_from_the_learned_potential": {"lattice_angstrom": [[7.841, 0.0, 0.0], [0.0, 7.841, 0.0], [1.025, 0.506, 36.62]], "species": ["Hf", "Hf", "Mo", "Mo", "Mo", "Mo", "Hf", "Hf", "Si", "Si", "Mo", "Mo", "Si", "Si", "Hf", "Hf", "Ge", "Ge", "Ge", "Ge", "Si", "Si", "Si", "Si", "Ge", "Ge", "Ge", "Ge", "Si", "Si", "Si", "Si", "Ge", "Ge", "Ge", "Ge", "Si", "Si", "Si", "Si", "Ge", "Ge", "Ge", "Ge", "Si", "Si", "Si", "Si", "Ge", "Ge", "Ge", "Ge", "Si", "Si", "Si", "Si", "Ge", "Ge", "Ge", "Ge", "Si", "Si", "Si", "Si", "Ge", "Ge", "Ge", "Ge", "Si", "Si", "Si", "Si", "Ge", "Ge", "Ge", "Ge", "Hf", "Hf", "Ge", "Ge", "Si", "Si", "Si", "Si", "Hf", "Hf", "Mo", "Mo", "Mo", "Mo", "Hf", "Hf", "Mo", "Mo", "Mo", "Mo", "Hf", "Hf", "Mo", "Mo", "Mo", "Mo", "Hf", "Hf", "Mo", "Mo", "Mo", "Mo", "Hf", "Hf", "Mo", "Mo", "Mo", "Mo"], "cartesian_positions_angstrom": [[3.229, 0.494, -15.425], [7.151, 4.415, -15.423], [6.091, 7.398, -14.459], [4.149, 5.457, -14.479], [2.17, 3.478, -14.46], [0.228, 1.537, -14.476], [1.15, 6.465, -13.525], [5.07, 2.545, -13.526], [2.358, 1.356, -13.066], [6.275, 5.276, -13.065], [0.265, 3.551, -12.504], [4.191, 7.476, -12.505], [3.063, 4.51, -12.315], [6.978, 0.593, -12.314], [5.593, 4.037, -10.812], [1.672, 0.118, -10.814], [4.085, 1.708, -10.806], [0.166, 5.628, -10.808], [7.688, 2.098, -10.384], [3.767, 6.019, -10.388], [2.072, 2.042, -9.112], [5.992, 5.963, -9.113], [5.77, 1.961, -8.974], [1.85, 5.882, -8.976], [1.961, 0.057, -7.63], [5.882, 3.979, -7.63], [1.98, 3.92, -7.628], [5.9, 7.84, -7.627], [3.932, 3.935, -6.238], [3.927, -0.011, -6.254], [0.008, 3.91, -6.254], [0.012, 0.014, -6.238], [3.921, 5.881, -4.852], [3.921, 1.96, -4.852], [0.0, 5.881, -4.852], [0.0, 1.96, -4.852], [5.881, 1.96, -3.465], [5.881, 5.881, -3.465], [1.96, 1.96, -3.465], [1.96, 5.881, -3.465], [5.881, 3.921, -2.079], [5.881, 0.0, -2.079], [1.96, 3.921, -2.079], [1.96, 0.0, -2.079], [0.0, 0.0, -0.693], [0.0, 3.921, -0.693], [3.921, 0.0, -0.693], [3.921, 3.921, -0.693], [0.0, 1.96, 0.693], [0.0, 5.881, 0.693], [3.921, 1.96, 0.693], [3.921, 5.881, 0.693], [1.96, 5.881, 2.079], [1.96, 1.96, 2.079], [5.881, 5.881, 2.079], [5.881, 1.96, 2.079], [1.96, 0.0, 3.465], [1.96, 3.921, 3.465], [5.881, 0.0, 3.465], [5.881, 3.921, 3.465], [3.921, 3.921, 4.852], [3.921, 0.0, 4.852], [7.841, 3.921, 4.852], [7.841, 0.0, 4.852], [3.963, 5.859, 6.292], [4.016, 1.967, 6.262], [7.793, 5.889, 6.212], [7.756, 1.957, 6.191], [1.918, 2.206, 7.424], [1.893, 5.906, 7.587], [5.962, 5.797, 7.755], [5.996, 1.844, 7.875], [1.56, 0.286, 8.75], [6.747, 3.868, 9.089], [5.69, 7.605, 9.313], [1.545, 3.926, 9.163], [3.768, 1.916, 9.411], [3.119, 6.394, 9.972], [0.066, 0.669, 10.728], [4.482, 4.416, 10.941], [0.956, 5.862, 11.532], [7.144, 4.084, 11.549], [3.304, 0.493, 11.724], [5.11, 1.974, 11.688], [2.208, 3.08, 12.127], [6.014, 6.881, 12.175], [3.166, 5.953, 12.927], [7.218, 1.999, 12.998], [1.245, 7.878, 13.061], [5.253, 3.957, 13.282], [0.301, 4.966, 14.05], [4.238, 1.067, 14.149], [5.179, 5.969, 14.919], [3.207, 3.994, 14.906], [7.141, 7.877, 14.896], [1.288, 2.028, 14.894], [2.242, 6.936, 15.786], [6.218, 2.987, 15.84], [5.207, 7.894, 16.719], [1.284, 3.994, 16.695], [3.222, 2.033, 16.73], [7.17, 5.943, 16.717], [4.214, 4.971, 17.63], [0.3, 1.045, 17.624], [3.228, 7.906, 18.526], [7.157, 3.989, 18.533], [5.196, 2.029, 18.54], [1.28, 5.958, 18.536], [6.184, 6.917, 19.428], [2.26, 2.998, 19.428], [1.263, 7.908, 20.35], [5.185, 3.985, 20.349], [7.148, 2.052, 20.352], [3.226, 5.974, 20.352]]}, "structure_relaxed_in_r2scan": {"lattice_angstrom": [[7.841, 0.0, 0.0], [0.0, 7.841, 0.0], [0.905, 0.537, 36.585]], "species": ["Hf", "Hf", "Mo", "Mo", "Mo", "Mo", "Hf", "Hf", "Si", "Si", "Mo", "Mo", "Si", "Si", "Hf", "Hf", "Ge", "Ge", "Ge", "Ge", "Si", "Si", "Si", "Si", "Ge", "Ge", "Ge", "Ge", "Si", "Si", "Si", "Si", "Ge", "Ge", "Ge", "Ge", "Si", "Si", "Si", "Si", "Ge", "Ge", "Ge", "Ge", "Si", "Si", "Si", "Si", "Ge", "Ge", "Ge", "Ge", "Si", "Si", "Si", "Si", "Ge", "Ge", "Ge", "Ge", "Si", "Si", "Si", "Si", "Ge", "Ge", "Ge", "Ge", "Si", "Si", "Si", "Si", "Ge", "Ge", "Ge", "Ge", "Hf", "Hf", "Ge", "Ge", "Si", "Si", "Si", "Si", "Hf", "Hf", "Mo", "Mo", "Mo", "Mo", "Hf", "Hf", "Mo", "Mo", "Mo", "Mo", "Hf", "Hf", "Mo", "Mo", "Mo", "Mo", "Hf", "Hf", "Mo", "Mo", "Mo", "Mo", "Hf", "Hf", "Mo", "Mo", "Mo", "Mo"], "cartesian_positions_angstrom": [[3.321, 0.483, -15.39], [7.243, 4.401, -15.391], [6.187, 7.366, -14.487], [4.238, 5.442, -14.359], [2.269, 3.45, -14.488], [0.319, 1.521, -14.358], [1.27, 6.418, -13.514], [5.193, 2.498, -13.514], [2.482, 1.417, -13.033], [6.402, 5.332, -13.032], [0.386, 3.664, -12.454], [4.302, 7.588, -12.453], [3.041, 4.27, -12.256], [6.957, 0.35, -12.259], [5.544, 4.141, -10.871], [1.618, 0.222, -10.876], [4.053, 1.777, -10.768], [0.134, 5.697, -10.768], [7.613, 2.155, -10.477], [3.693, 6.076, -10.477], [2.017, 2.054, -9.083], [5.935, 5.979, -9.084], [5.743, 1.985, -8.987], [1.825, 5.904, -8.987], [1.932, 0.075, -7.648], [5.853, 3.999, -7.649], [1.959, 3.946, -7.631], [5.88, 7.869, -7.63], [3.918, 3.932, -6.238], [3.904, -0.011, -6.258], [-0.017, 3.91, -6.259], [-0.002, 0.012, -6.237], [3.921, 5.881, -4.852], [3.921, 1.96, -4.852], [0.0, 5.881, -4.852], [0.0, 1.96, -4.852], [5.881, 1.96, -3.465], [5.881, 5.881, -3.465], [1.96, 1.96, -3.465], [1.96, 5.881, -3.465], [5.881, 3.921, -2.079], [5.881, 0.0, -2.079], [1.96, 3.921, -2.079], [1.96, 0.0, -2.079], [0.0, 0.0, -0.693], [0.0, 3.921, -0.693], [3.921, 0.0, -0.693], [3.921, 3.921, -0.693], [0.0, 1.96, 0.693], [0.0, 5.881, 0.693], [3.921, 1.96, 0.693], [3.921, 5.881, 0.693], [1.96, 5.881, 2.079], [1.96, 1.96, 2.079], [5.881, 5.881, 2.079], [5.881, 1.96, 2.079], [1.96, 0.0, 3.465], [1.96, 3.921, 3.465], [5.881, 0.0, 3.465], [5.881, 3.921, 3.465], [3.921, 3.921, 4.852], [3.921, 0.0, 4.852], [7.841, 3.921, 4.852], [7.841, 0.0, 4.852], [3.984, 5.861, 6.298], [4.028, 1.966, 6.263], [7.833, 5.88, 6.218], [7.78, 1.963, 6.195], [1.926, 2.217, 7.458], [1.923, 5.908, 7.603], [5.99, 5.815, 7.736], [6.004, 1.844, 7.834], [1.521, 0.275, 8.75], [6.717, 3.887, 9.084], [5.708, 7.595, 9.331], [1.55, 3.924, 9.269], [3.769, 1.831, 9.436], [3.07, 6.384, 10.018], [0.106, 0.757, 10.784], [4.517, 4.464, 10.922], [0.925, 5.815, 11.551], [7.097, 4.091, 11.564], [3.266, 0.528, 11.726], [5.076, 2.014, 11.712], [2.176, 3.106, 12.158], [6.006, 6.94, 12.195], [3.13, 6.007, 12.97], [7.175, 2.036, 13.048], [1.217, 7.882, 13.051], [5.201, 4.007, 13.288], [0.274, 4.975, 14.094], [4.186, 1.089, 14.174], [5.13, 5.989, 14.927], [3.172, 4.016, 14.945], [7.105, 7.917, 14.933], [1.218, 2.026, 14.921], [2.208, 6.949, 15.803], [6.16, 3.015, 15.866], [5.161, 7.919, 16.751], [1.233, 4.008, 16.729], [3.177, 2.038, 16.736], [7.123, 5.961, 16.723], [4.171, 4.992, 17.645], [0.265, 1.058, 17.648], [3.198, 7.931, 18.556], [7.123, 4.016, 18.56], [5.156, 2.048, 18.561], [1.238, 5.974, 18.55], [6.154, 6.926, 19.455], [2.229, 3.006, 19.452], [1.244, 7.94, 20.368], [5.168, 4.02, 20.365], [7.134, 2.063, 20.36], [3.212, 5.984, 20.358]]}}, {"contact_face": "(111)", "contact_strains_percent": [3.9, -0.0], "area_angstrom2": 76.9, "formula": "Ge43Hf26Mo40Si45", "electron_barrier_eV": 0.7, "hole_barrier_eV": 0.34, "interface_energy_J_per_m2": 0.32, "rough_electron_barriers_at_the_semiconductors_upper_and_lower_faces_from_the_field_in_its_middle_eV": [0.47, 0.92], "k_mesh": [6, 2, 1], "largest_force_eV_per_angstrom": 0.117, "relaxation_settled": true, "thickest_mixed_layer_angstrom": 0.9, "contact_atoms": 66, "contact_atoms_over_3.6_angstrom_from_the_semiconductors": 45, "structure_from_the_learned_potential": {"lattice_angstrom": [[3.921, 3.921, 0.0], [-11.762, 7.841, 0.0], [-1.945, -0.634, 39.466]], "species": ["Mo", "Mo", "Mo", "Mo", "Mo", "Mo", "Mo", "Mo", "Mo", "Hf", "Hf", "Hf", "Mo", "Mo", "Mo", "Hf", "Hf", "Hf", "Si", "Si", "Si", "Si", "Ge", "Ge", "Ge", "Mo", "Hf", "Ge", "Ge", "Si", "Ge", "Ge", "Ge", "Si", "Si", "Si", "Si", "Si", "Ge", "Ge", "Ge", "Ge", "Ge", "Si", "Si", "Si", "Si", "Si", "Ge", "Ge", "Ge", "Ge", "Ge", "Si", "Si", "Si", "Si", "Si", "Ge", "Ge", "Ge", "Ge", "Ge", "Si", "Si", "Si", "Si", "Si", "Ge", "Ge", "Ge", "Ge", "Ge", "Si", "Si", "Si", "Si", "Si", "Ge", "Ge", "Ge", "Ge", "Ge", "Si", "Si", "Si", "Si", "Si", "Ge", "Ge", "Ge", "Ge", "Ge", "Si", "Si", "Si", "Si", "Ge", "Si", "Ge", "Hf", "Ge", "Si", "Si", "Ge", "Si", "Si", "Ge", "Si", "Hf", "Hf", "Hf", "Mo", "Mo", "Mo", "Hf", "Hf", "Hf", "Mo", "Mo", "Mo", "Mo", "Mo", "Mo", "Mo", "Mo", "Mo", "Hf", "Hf", "Hf", "Mo", "Mo", "Mo", "Hf", "Hf", "Hf", "Mo", "Mo", "Mo", "Mo", "Mo", "Mo", "Mo", "Mo", "Mo", "Hf", "Hf", "Hf", "Mo", "Mo", "Mo", "Hf", "Hf", "Hf"], "cartesian_positions_angstrom": [[-7.062, 9.618, -13.93], [-9.04, 7.636, -13.929], [-6.416, 7.002, -13.972], [-7.688, 12.211, -13.896], [-3.782, 6.334, -13.989], [-1.811, 8.301, -13.977], [-0.472, 3.074, -13.917], [1.491, 5.03, -13.901], [-1.108, 5.676, -13.933], [-9.629, 10.216, -12.376], [-4.461, 8.944, -12.436], [-3.05, 3.796, -12.415], [-7.549, 8.053, -11.795], [-2.248, 6.798, -11.863], [-8.754, 13.276, -11.694], [-6.6, 11.106, -11.127], [-5.319, 5.922, -11.366], [0.021, 4.635, -11.262], [-10.958, 9.723, -10.01], [-5.92, 8.52, -9.992], [-1.913, 2.988, -10.021], [-3.5, 7.868, -10.073], [-7.789, 6.399, -9.879], [-9.197, 11.49, -9.797], [-0.558, 7.262, -10.003], [-8.677, 8.834, -9.552], [-2.68, 5.442, -9.325], [2.01, 4.497, -7.523], [-2.069, 7.543, -7.561], [-5.917, 8.458, -7.564], [-9.846, 7.244, -7.704], [-5.416, 5.902, -8.54], [-1.937, 3.188, -7.52], [0.048, 0.004, -6.243], [-4.023, 7.869, -6.234], [-7.876, 7.881, -6.335], [0.017, 3.9, -6.276], [-3.943, 3.88, -6.284], [0.0, 1.96, -4.852], [-7.841, 5.881, -4.852], [-7.841, 9.802, -4.852], [0.0, 5.881, -4.852], [-3.921, 5.881, -4.852], [-5.881, 9.802, -3.465], [-1.96, 5.881, -3.465], [-5.881, 5.881, -3.465], [1.96, 1.96, -3.465], [-1.96, 1.96, -3.465], [-9.802, 7.841, -2.079], [-5.881, 3.921, -2.079], [-5.881, 7.841, -2.079], [1.96, 3.921, -2.079], [-1.96, 3.921, -2.079], [-3.921, 7.841, -0.693], [0.0, 3.921, -0.693], [-3.921, 3.921, -0.693], [-7.841, 7.841, -0.693], [0.0, 0.0, -0.693], [-7.841, 5.881, 0.693], [0.0, 5.881, 0.693], [-3.921, 5.881, 0.693], [-7.841, 9.802, 0.693], [0.0, 1.96, 0.693], [-1.96, 5.881, 2.079], [1.96, 1.96, 2.079], [-1.96, 1.96, 2.079], [-5.881, 5.881, 2.079], [-5.881, 9.802, 2.079], [-5.881, 3.921, 3.465], [1.96, 3.921, 3.465], [-1.96, 3.921, 3.465], [-5.881, 7.841, 3.465], [-9.802, 7.841, 3.465], [0.0, 3.921, 4.852], [-7.841, 7.841, 4.852], [0.0, 0.0, 4.852], [-3.921, 3.921, 4.852], [-3.921, 7.841, 4.852], [0.023, 5.901, 6.214], [-7.842, 9.788, 6.245], [-0.042, 1.96, 6.248], [-3.882, 5.887, 6.267], [-7.854, 5.861, 6.244], [-9.833, 9.768, 7.6], [-5.885, 5.829, 7.621], [-2.004, 2.078, 7.665], [-5.889, 9.698, 7.662], [-1.866, 5.984, 7.651], [1.814, 3.95, 8.908], [-9.779, 7.775, 8.968], [-2.018, 4.078, 9.069], [-5.828, 7.708, 9.069], [-5.795, 3.974, 9.148], [-7.934, 11.656, 10.152], [-3.846, 7.221, 10.366], [-0.083, 3.937, 10.466], [-3.863, 4.841, 10.466], [-7.852, 7.44, 10.519], [-7.788, 9.648, 11.356], [-0.091, 1.845, 11.602], [2.027, 3.735, 12.386], [-3.707, 7.8, 12.734], [-3.228, 4.734, 12.764], [-8.087, 6.394, 12.856], [-0.629, 4.574, 12.926], [-5.788, 5.641, 12.953], [-2.362, 2.464, 13.037], [-7.134, 10.92, 13.246], [-9.076, 9.182, 13.262], [-6.3, 8.3, 14.234], [-1.176, 7.005, 14.273], [0.164, 1.783, 14.387], [-4.127, 6.106, 14.693], [-9.275, 7.404, 14.853], [1.034, 4.823, 14.869], [-2.034, 3.925, 15.425], [-7.179, 5.268, 15.409], [-8.565, 10.524, 15.548], [-5.232, 7.211, 16.907], [-2.649, 6.564, 16.912], [-4.614, 4.596, 16.933], [-0.057, 5.916, 16.945], [-5.887, 9.812, 16.964], [-7.817, 7.867, 16.969], [-10.47, 8.51, 17.016], [0.597, 3.288, 17.004], [-1.339, 1.34, 17.017], [-2.007, 3.951, 18.588], [-8.516, 10.473, 18.631], [-7.206, 5.252, 18.573], [0.184, 1.765, 19.128], [-6.336, 8.298, 19.094], [-1.132, 6.996, 19.088], [1.037, 4.83, 19.663], [-9.392, 7.428, 19.661], [-4.176, 6.135, 19.633], [-0.264, 0.248, 21.259], [-6.791, 6.78, 21.238], [-1.57, 5.479, 21.245], [1.698, 2.208, 21.256], [-4.828, 8.739, 21.24], [-3.526, 3.518, 21.242], [-0.918, 2.867, 21.252], [-7.442, 9.391, 21.251], [-6.135, 4.168, 21.237], [1.048, 4.827, 22.852], [-9.418, 7.442, 22.844], [-4.172, 6.131, 22.829], [-8.562, 10.498, 23.392], [-7.238, 5.265, 23.376], [-1.995, 3.958, 23.4], [0.163, 1.784, 23.91], [-6.383, 8.321, 23.889], [-1.121, 7.011, 23.898]]}, "structure_relaxed_in_r2scan": {"lattice_angstrom": [[3.921, 3.921, 0.0], [-11.762, 7.841, 0.0], [-1.936, -0.621, 39.494]], "species": ["Mo", "Mo", "Mo", "Mo", "Mo", "Mo", "Mo", "Mo", "Mo", "Hf", "Hf", "Hf", "Mo", "Mo", "Mo", "Hf", "Hf", "Hf", "Si", "Si", "Si", "Si", "Ge", "Ge", "Ge", "Mo", "Hf", "Ge", "Ge", "Si", "Ge", "Ge", "Ge", "Si", "Si", "Si", "Si", "Si", "Ge", "Ge", "Ge", "Ge", "Ge", "Si", "Si", "Si", "Si", "Si", "Ge", "Ge", "Ge", "Ge", "Ge", "Si", "Si", "Si", "Si", "Si", "Ge", "Ge", "Ge", "Ge", "Ge", "Si", "Si", "Si", "Si", "Si", "Ge", "Ge", "Ge", "Ge", "Ge", "Si", "Si", "Si", "Si", "Si", "Ge", "Ge", "Ge", "Ge", "Ge", "Si", "Si", "Si", "Si", "Si", "Ge", "Ge", "Ge", "Ge", "Ge", "Si", "Si", "Si", "Si", "Ge", "Si", "Ge", "Hf", "Ge", "Si", "Si", "Ge", "Si", "Si", "Ge", "Si", "Hf", "Hf", "Hf", "Mo", "Mo", "Mo", "Hf", "Hf", "Hf", "Mo", "Mo", "Mo", "Mo", "Mo", "Mo", "Mo", "Mo", "Mo", "Hf", "Hf", "Hf", "Mo", "Mo", "Mo", "Hf", "Hf", "Hf", "Mo", "Mo", "Mo", "Mo", "Mo", "Mo", "Mo", "Mo", "Mo", "Hf", "Hf", "Hf", "Mo", "Mo", "Mo", "Hf", "Hf", "Hf"], "cartesian_positions_angstrom": [[-7.033, 9.596, -13.939], [-8.993, 7.621, -13.913], [-6.387, 7.002, -13.971], [-7.677, 12.18, -13.894], [-3.772, 6.326, -14.006], [-1.806, 8.287, -13.994], [-0.472, 3.021, -13.938], [1.476, 5.001, -13.936], [-1.122, 5.654, -13.982], [-9.619, 10.202, -12.359], [-4.425, 8.961, -12.41], [-3.045, 3.751, -12.426], [-7.533, 8.047, -11.731], [-2.21, 6.772, -11.896], [-8.742, 13.237, -11.705], [-6.574, 11.102, -11.134], [-5.274, 5.933, -11.394], [-0.009, 4.602, -11.365], [-10.96, 9.676, -9.992], [-5.852, 8.48, -9.956], [-1.846, 2.981, -10.009], [-3.469, 7.807, -10.078], [-7.699, 6.339, -9.759], [-9.224, 11.445, -9.778], [-0.558, 7.232, -10.016], [-8.706, 8.813, -9.565], [-2.683, 5.395, -9.322], [1.995, 4.478, -7.51], [-2.046, 7.398, -7.548], [-5.909, 8.573, -7.545], [-9.849, 7.27, -7.676], [-5.384, 5.89, -8.457], [-1.951, 3.142, -7.514], [0.039, 0.002, -6.23], [-3.997, 7.882, -6.252], [-7.852, 7.887, -6.318], [0.002, 3.898, -6.276], [-3.952, 3.875, -6.274], [0.0, 1.96, -4.852], [-7.841, 5.881, -4.852], [-7.841, 9.802, -4.852], [0.0, 5.881, -4.852], [-3.921, 5.881, -4.852], [-5.881, 9.802, -3.465], [-1.96, 5.881, -3.465], [-5.881, 5.881, -3.465], [1.96, 1.96, -3.465], [-1.96, 1.96, -3.465], [-9.802, 7.841, -2.079], [-5.881, 3.921, -2.079], [-5.881, 7.841, -2.079], [1.96, 3.921, -2.079], [-1.96, 3.921, -2.079], [-3.921, 7.841, -0.693], [0.0, 3.921, -0.693], [-3.921, 3.921, -0.693], [-7.841, 7.841, -0.693], [0.0, 0.0, -0.693], [-7.841, 5.881, 0.693], [0.0, 5.881, 0.693], [-3.921, 5.881, 0.693], [-7.841, 9.802, 0.693], [0.0, 1.96, 0.693], [-1.96, 5.881, 2.079], [1.96, 1.96, 2.079], [-1.96, 1.96, 2.079], [-5.881, 5.881, 2.079], [-5.881, 9.802, 2.079], [-5.881, 3.921, 3.465], [1.96, 3.921, 3.465], [-1.96, 3.921, 3.465], [-5.881, 7.841, 3.465], [-9.802, 7.841, 3.465], [0.0, 3.921, 4.852], [-7.841, 7.841, 4.852], [0.0, 0.0, 4.852], [-3.921, 3.921, 4.852], [-3.921, 7.841, 4.852], [0.0, 5.9, 6.204], [-7.848, 9.795, 6.24], [-0.051, 1.961, 6.244], [-3.89, 5.89, 6.268], [-7.853, 5.865, 6.241], [-9.844, 9.798, 7.587], [-5.885, 5.844, 7.617], [-2.024, 2.077, 7.64], [-5.9, 9.717, 7.644], [-1.879, 5.973, 7.647], [1.812, 3.974, 8.908], [-9.77, 7.803, 8.931], [-2.046, 4.058, 9.058], [-5.842, 7.732, 9.066], [-5.808, 3.983, 9.139], [-7.93, 11.654, 10.089], [-3.858, 7.229, 10.352], [-0.105, 3.894, 10.44], [-3.888, 4.841, 10.458], [-7.868, 7.435, 10.498], [-7.805, 9.67, 11.282], [-0.046, 1.818, 11.604], [2.071, 3.756, 12.323], [-3.627, 7.814, 12.715], [-3.222, 4.672, 12.737], [-7.995, 6.419, 12.818], [-0.628, 4.627, 12.812], [-5.734, 5.632, 12.87], [-2.276, 2.476, 13.017], [-7.109, 10.834, 13.185], [-9.089, 9.189, 13.201], [-6.268, 8.242, 14.317], [-1.113, 6.995, 14.338], [0.179, 1.743, 14.391], [-4.097, 6.086, 14.662], [-9.244, 7.388, 14.79], [1.033, 4.793, 14.816], [-1.991, 3.918, 15.425], [-7.157, 5.23, 15.394], [-8.535, 10.491, 15.51], [-5.209, 7.181, 16.922], [-2.63, 6.539, 16.934], [-4.584, 4.582, 16.949], [-0.03, 5.896, 16.965], [-5.865, 9.796, 16.978], [-7.816, 7.846, 16.981], [-10.448, 8.489, 16.996], [0.626, 3.278, 16.979], [-1.32, 1.315, 17.011], [-1.983, 3.928, 18.581], [-8.501, 10.46, 18.616], [-7.188, 5.227, 18.561], [0.198, 1.75, 19.139], [-6.321, 8.282, 19.117], [-1.104, 6.978, 19.107], [1.065, 4.803, 19.653], [-9.378, 7.416, 19.644], [-4.155, 6.11, 19.618], [-0.246, 0.233, 21.284], [-6.777, 6.776, 21.238], [-1.55, 5.459, 21.253], [1.708, 2.196, 21.267], [-4.812, 8.732, 21.24], [-3.512, 3.5, 21.252], [-0.898, 2.846, 21.263], [-7.433, 9.388, 21.262], [-6.123, 4.157, 21.234], [1.058, 4.811, 22.889], [-9.402, 7.438, 22.866], [-4.169, 6.125, 22.846], [-8.532, 10.491, 23.412], [-7.225, 5.262, 23.371], [-1.991, 3.934, 23.391], [0.182, 1.768, 23.954], [-6.354, 8.32, 23.913], [-1.12, 7.0, 23.908]]}}, {"contact_face": "(311)", "contact_strains_percent": [3.9, -6.0], "area_angstrom2": 46.1, "formula": "Ge23Hf15Mo21Si25", "electron_barrier_eV": 0.35, "hole_barrier_eV": 0.68, "interface_energy_J_per_m2": 0.21, "rough_electron_barriers_at_the_semiconductors_upper_and_lower_faces_from_the_field_in_its_middle_eV": [0.26, 0.45], "depth_of_the_deepest_atom_whose_bonding_differs_from_the_bulks_angstrom": 5.5, "k_mesh": [6, 4, 1], "largest_force_eV_per_angstrom": 0.058, "relaxation_settled": true, "thickest_mixed_layer_angstrom": 2.8, "contact_atoms": 36, "contact_atoms_over_3.6_angstrom_from_the_semiconductors": 19, "structure_from_the_learned_potential": {"lattice_angstrom": [[3.921, 3.921, 0.0], [-7.841, 3.921, 0.0], [0.46, -2.871, 35.014]], "species": ["Hf", "Mo", "Mo", "Mo", "Hf", "Mo", "Si", "Ge", "Hf", "Mo", "Hf", "Si", "Ge", "Si", "Si", "Si", "Hf", "Ge", "Ge", "Ge", "Si", "Si", "Si", "Ge", "Ge", "Ge", "Si", "Si", "Si", "Ge", "Ge", "Ge", "Si", "Si", "Si", "Ge", "Ge", "Ge", "Si", "Si", "Si", "Ge", "Ge", "Ge", "Si", "Si", "Si", "Ge", "Ge", "Ge", "Si", "Si", "Si", "Ge", "Ge", "Hf", "Hf", "Ge", "Si", "Si", "Hf", "Mo", "Mo", "Mo", "Hf", "Mo", "Hf", "Mo", "Mo", "Mo", "Hf", "Mo", "Hf", "Mo", "Mo", "Mo", "Hf", "Mo", "Hf", "Mo", "Mo", "Mo", "Hf", "Mo"], "cartesian_positions_angstrom": [[-6.221, 4.553, -14.107], [2.466, 3.688, -13.82], [-1.4, 5.637, -13.655], [-3.391, 3.643, -13.64], [-0.553, 2.828, -13.497], [-3.713, 5.947, -12.632], [1.723, 2.346, -11.894], [-0.086, 0.563, -11.825], [0.967, 5.183, -11.624], [-2.078, 4.342, -11.253], [-5.321, 3.649, -11.063], [-0.41, 2.736, -10.569], [-3.643, 5.744, -9.892], [1.759, 2.246, -9.365], [-0.83, 5.547, -9.3], [-2.373, 2.148, -9.08], [-0.224, 0.406, -9.103], [-5.648, 3.74, -7.981], [-1.951, 4.051, -7.656], [1.809, 3.951, -7.428], [-3.936, 3.973, -6.295], [0.102, -0.013, -6.316], [-0.117, 3.892, -6.153], [-3.921, 5.881, -4.852], [0.0, 1.96, -4.852], [-3.921, 1.96, -4.852], [-1.96, 1.96, -3.465], [-1.96, 5.881, -3.465], [1.96, 1.96, -3.465], [-1.96, 3.921, -2.079], [-5.881, 3.921, -2.079], [1.96, 3.921, -2.079], [0.0, 0.0, -0.693], [0.0, 3.921, -0.693], [-3.921, 3.921, -0.693], [0.0, 1.96, 0.693], [-3.921, 1.96, 0.693], [-3.921, 5.881, 0.693], [-1.96, 5.881, 2.079], [1.96, 1.96, 2.079], [-1.96, 1.96, 2.079], [-5.881, 3.921, 3.465], [1.96, 3.921, 3.465], [-1.96, 3.921, 3.465], [0.0, 3.921, 4.852], [-3.921, 3.921, 4.852], [0.0, 0.0, 4.852], [-3.945, 1.953, 6.198], [-3.955, 5.877, 6.243], [0.101, 1.972, 6.266], [-1.954, 2.033, 7.527], [-1.983, 5.811, 7.581], [-5.793, 5.903, 7.821], [-6.05, 3.774, 8.985], [-1.96, 3.96, 9.057], [-0.123, 1.87, 9.471], [0.364, 5.484, 9.608], [2.407, 3.384, 9.915], [-4.355, 4.093, 10.696], [0.392, 3.54, 11.504], [-2.977, 6.708, 11.63], [-2.033, 3.88, 11.742], [-5.932, 5.729, 12.031], [-0.23, 5.819, 12.205], [-1.23, 1.099, 12.37], [-4.33, 4.235, 13.25], [0.263, 3.492, 14.17], [-4.726, 6.538, 14.298], [-6.724, 4.562, 14.332], [-2.744, 2.666, 14.372], [-1.885, 5.67, 14.63], [-1.19, 1.012, 15.493], [-4.373, 4.223, 16.364], [0.435, 5.285, 16.696], [-1.539, 3.335, 16.666], [-3.486, 7.252, 16.634], [1.314, 2.448, 16.955], [-1.866, 5.633, 17.81], [-1.167, 1.008, 18.688], [-4.206, 6.015, 18.919], [-6.179, 4.047, 18.915], [-0.264, 4.017, 18.993], [-3.302, 3.145, 19.269], [1.321, 2.445, 20.17]]}, "structure_relaxed_in_r2scan": {"lattice_angstrom": [[3.921, 3.921, 0.0], [-7.841, 3.921, 0.0], [0.524, -2.841, 34.993]], "species": ["Hf", "Mo", "Mo", "Mo", "Hf", "Mo", "Si", "Ge", "Hf", "Mo", "Hf", "Si", "Ge", "Si", "Si", "Si", "Hf", "Ge", "Ge", "Ge", "Si", "Si", "Si", "Ge", "Ge", "Ge", "Si", "Si", "Si", "Ge", "Ge", "Ge", "Si", "Si", "Si", "Ge", "Ge", "Ge", "Si", "Si", "Si", "Ge", "Ge", "Ge", "Si", "Si", "Si", "Ge", "Ge", "Ge", "Si", "Si", "Si", "Ge", "Ge", "Hf", "Hf", "Ge", "Si", "Si", "Hf", "Mo", "Mo", "Mo", "Hf", "Mo", "Hf", "Mo", "Mo", "Mo", "Hf", "Mo", "Hf", "Mo", "Mo", "Mo", "Hf", "Mo", "Hf", "Mo", "Mo", "Mo", "Hf", "Mo"], "cartesian_positions_angstrom": [[-6.264, 4.503, -14.066], [2.42, 3.66, -13.767], [-1.459, 5.617, -13.627], [-3.446, 3.635, -13.606], [-0.624, 2.811, -13.431], [-3.73, 5.895, -12.584], [1.68, 2.309, -11.881], [-0.132, 0.525, -11.767], [0.885, 5.18, -11.604], [-2.092, 4.32, -11.127], [-5.368, 3.67, -10.983], [-0.457, 2.664, -10.531], [-3.693, 5.762, -9.864], [1.735, 2.29, -9.438], [-0.783, 5.579, -9.244], [-2.378, 2.026, -8.964], [-0.223, 0.416, -9.041], [-5.681, 3.712, -7.956], [-1.958, 4.028, -7.705], [1.823, 3.814, -7.381], [-3.936, 3.972, -6.305], [0.072, -0.015, -6.259], [-0.136, 3.897, -6.16], [-3.921, 5.881, -4.852], [0.0, 1.96, -4.852], [-3.921, 1.96, -4.852], [-1.96, 1.96, -3.465], [-1.96, 5.881, -3.465], [1.96, 1.96, -3.465], [-1.96, 3.921, -2.079], [-5.881, 3.921, -2.079], [1.96, 3.921, -2.079], [0.0, 0.0, -0.693], [0.0, 3.921, -0.693], [-3.921, 3.921, -0.693], [0.0, 1.96, 0.693], [-3.921, 1.96, 0.693], [-3.921, 5.881, 0.693], [-1.96, 5.881, 2.079], [1.96, 1.96, 2.079], [-1.96, 1.96, 2.079], [-5.881, 3.921, 3.465], [1.96, 3.921, 3.465], [-1.96, 3.921, 3.465], [0.0, 3.921, 4.852], [-3.921, 3.921, 4.852], [0.0, 0.0, 4.852], [-3.945, 1.953, 6.19], [-3.961, 5.886, 6.233], [0.09, 1.966, 6.273], [-1.956, 1.979, 7.509], [-1.982, 5.803, 7.564], [-5.782, 5.843, 7.81], [-5.993, 3.748, 8.987], [-1.862, 3.928, 9.012], [-0.122, 1.82, 9.464], [0.373, 5.538, 9.603], [2.385, 3.371, 9.914], [-4.405, 4.123, 10.72], [0.364, 3.554, 11.444], [-3.029, 6.748, 11.587], [-2.068, 3.867, 11.709], [-5.968, 5.744, 12.062], [-0.292, 5.804, 12.2], [-1.256, 1.083, 12.384], [-4.338, 4.231, 13.264], [0.254, 3.49, 14.149], [-4.733, 6.554, 14.33], [-6.726, 4.56, 14.345], [-2.767, 2.657, 14.358], [-1.91, 5.652, 14.64], [-1.185, 1.02, 15.501], [-4.366, 4.209, 16.371], [0.445, 5.273, 16.69], [-1.526, 3.329, 16.673], [-3.483, 7.245, 16.653], [1.321, 2.437, 16.972], [-1.868, 5.627, 17.828], [-1.154, 0.989, 18.708], [-4.188, 6.0, 18.96], [-6.159, 4.026, 18.94], [-0.248, 4.009, 18.981], [-3.297, 3.133, 19.289], [1.338, 2.434, 20.164]]}}], "notes_on_the_results": {"notes": ["the chemical potentials given are in the middle of the range that the two crystals allow; the search could add or remove atoms at those, as if from a reservoir, and the interface energy includes what that gained; had the two crystals been their only source, with pure elements left over, the same cells would give about 0.4 J/m², or less if those elements reacted in turn", "at hole barriers under 0.13 eV the Fermi level is inside r²SCAN's own valence band, whose holes may hold the barrier up", "in 2 of its 3 cells the two crystals have mixed, so the interface isn't abrupt: the barrier there is that of the mixed layer found, and not of the contact's own crystal and face, and the interface energy includes the heat of that reaction, as far as this thin cell and short search let it go"]}, "run_times": ["structure search with the learned potential PET-MAD, 3 runs (84 to 154 atoms): 577 to 952 s each on 16 vCPUs (AMD EPYC).", "r²SCAN relaxation in our DFT code, 3 runs (84 to 154 atoms): 140 to 614 s each on 16 vCPUs (AMD EPYC).", "r²SCAN single point in our DFT code (114 atoms): 555 s on 16 vCPUs (AMD EPYC).", "r²SCAN single point in our DFT code, 2 runs (84 to 154 atoms): 107 to 215 s each on 16 vCPUs (AMD EPYC)."]}